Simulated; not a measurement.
{"formula": "Sr6YSc(BO3)6", "space_group": "R-3", "property": "surface energy and band edges", "of": {"face": "(3 1 -4 2)", "termination": "SrO (out of Sr2BO2), with half a plane of O at 0.20 Å, half a plane of O at 0.99 Å, SrBO (out of Sr2BO2) at 1.28 Å and SrB2O3 at 1.47 Å beneath it as cut"}, "method": {"name": "r²SCAN on a slab", "program": "dft"}, "notes": ["The cut isn't flat, but goes round some atoms.", "The cut breaks 21.0 Sr–O (2.52 to 2.95 Å), 2.5 Y–O (2.28 Å) and 1.2 Sc–O (2.09 Å) bonds per nm², for the two new faces together.", "The slab is bare and stoichiometric. A learned potential (PET-OMat) chose its cut and starting positions, from which r²SCAN relaxed it, with its middle held.", "The remaining notes are on the crystal's structure and ground state.", "The gap in r²SCAN is typically 20 to 30% too narrow, by our tests."], "caution": "Some of these results are doubtful; see the notes after them.", "structure": {"cell": {"a": 12.253, "c": 9.268}, "sites": [["Sr", "18f", 0.0428, 0.4697, 0.3093], ["Y", "3a", 0, 0, 0], ["Sc", "3b", 0, 0, 0.5], ["B", "18f", 0.0574, 0.1968, 0.2385], ["O", "18f", 0.0022, 0.2626, 0.1901], ["O", "18f", 0.0381, 0.8739, 0.147], ["O", "18f", 0.0499, 0.1641, 0.3829]], "relaxed_in": "r²SCAN", "starting_structure": "a measured one from the Crystallography Open Database", "slab": {"atoms": 256, "thickness_A": 19.9, "surface_cell": {"a": 7.72, "b": 20.95, "gamma": 90.8}}}, "values": {"surface_energy_J_per_m2": null, "ionisation_energy_eV": null, "electron_affinity_eV": null}, "ground_state": {"method": "r²SCAN", "program": "dft", "energy_above_hull_meV_per_atom": 0, "magnetic_order": "none"}, "notes_on_the_results": {"notes": ["More than 3.5 Å below the face, neighbouring atoms move 0.5 Å against each other as the slab relaxes, so it may no longer be a piece of this crystal. So its figures are unreliable, and none is given as a value."], "on_the_method": {"known_error": "None applies, since it gives no value."}}, "run_times": {"this_property": ["The learned potential PET-OMat, first guess at the structure, which DFT may not use (32 atoms): 12 s on 4 vCPUs (AMD EPYC).", "The learned potential PET-OMat, screening and relaxations of candidate slabs, 6 runs: from 10 s (at most 128 atoms) to 16 min (at most 128 atoms, 12 faces) on 16 vCPUs, summing to 47 min.", "r²SCAN relaxation in a fixed cell, 5 runs (cell with vacuum): from 35 s (64 atoms, 6 k-points, 7 steps) to 4.4 min (192 atoms, 6 k-points, 9 steps) on 16 vCPUs (AMD EPYC), summing to 12 min.", "r²SCAN single point, 10 runs: from 19 s (64 atoms, 24 k-points) to 3.9 min (96 atoms, 49 k-points, cell with vacuum) on 16 vCPUs (AMD EPYC), summing to 13 min.", "r²SCAN single point, 3 runs (32 atoms): from 23 s (30 k-points) to 24 s (36 k-points) on 4 vCPUs (AMD EPYC), summing to 71 s.", "r²SCAN single point with band energies, 2 runs (cell with vacuum): 5.1 min (192 atoms, 6 k-points, bands at 17 k-points) and 5.5 min (256 atoms, 3 k-points, bands at 11 k-points) on 16 vCPUs (AMD EPYC).", "r²SCAN single point with band energies (32 atoms, 3×3×3 k-mesh, bands at 1 k-point): 10 s on 4 vCPUs (AMD EPYC).", "HSE06 single point with band energies (32 atoms, 3×3×3 k-mesh, bands at 1 k-point): 22 s on 16 vCPUs (AMD EPYC).", "HSE06 single point (128 atoms, 2 k-points, cell with vacuum): 2.7 min on 16 vCPUs (AMD EPYC).", "Together these used 23 vCPU-hours.", "These runs were for 4 cuts of its faces together."]}}